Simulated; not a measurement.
{"formula": "BaPdSn3", "space_group": "I4mm", "property": "relaxed structure and formation energy", "method": {"name": "r²SCAN", "program": "dft", "known_error": "On alloys and other crystals with few anions or none in our tests, it missed measured formation enthalpies by 0.05 eV per atom and volumes by 1.5% on average."}, "notes": ["A learned potential took the relaxation's first steps, and DFT finished it. No distortion of lower symmetry was looked for, except any that an order of spins or orbitals brings, so the crystal may be unstable against one.", "The values with spin–orbit coupling rest on a further run, with no atom moved. All the others leave it out.", "The hull is built from a list of measured and predicted phases of these elements, in the same method. Most of those were relaxed by a learned potential and then loosely by DFT, which in a few left the potential's cell as it was.", "In our tests the cohesive energies of 22 transition metals missed by 0.4 eV per atom on average, and a compound carries its elements' errors in proportion.", "The states at the Fermi level are averaged over about 0.1 eV.", "A label such as Sn1 counts that element's sites, in the structure's order.", "Our list of phases has no other structure of this formula, so none was compared.", "r²SCAN puts grey tin, the reference for Sn, about 0.1 eV per atom too far below white tin, the metal (against the real difference in Mehl et al., arXiv:2010.07168). So a metal's formation energy can be about 0.1 eV too high for each Sn atom, as our fit to measured intermetallics also finds, with a wide scatter. That changes its energy above the hull only where elemental Sn is a competing phase."], "structure": {"cell": {"a": 4.934, "c": 11.221}, "sites": [["Ba", "2a", 0, 0, 0], ["Pd", "2a", 0, 0, 0.3501], ["Sn", "2a", 0, 0, 0.5879], ["Sn", "4b", 0, 0.5, 0.2503]], "relaxed_in": "r²SCAN", "before_relaxation": {"source": "a calculated one from the Materials Project", "space_group": "I4mm", "cell": {"a": 4.937, "c": 11.27}, "sites": [["Ba", "2a", 0, 0, 0], ["Pd", "2a", 0, 0, 0.3496], ["Sn", "2a", 0, 0, 0.5874], ["Sn", "4b", 0, 0.5, 0.2504]]}}, "values": {"formation_energy_eV_per_atom": -0.674, "energy_above_hull_meV_per_atom": 0, "cohesive_energy_eV_per_atom": 3.86, "band_gap_eV": 0.0, "states_at_fermi_level_per_eV_per_atom": 0.35, "unenhanced_sommerfeld_coefficient_mJ_per_K2_per_mol_of_atoms": 0.83, "density_g_per_cm3": 7.29, "volume_Å3_per_atom": 27.31, "magnetic_order": "none", "formation_energy_with_spin_orbit_eV_per_atom": -0.673, "band_gap_with_spin_orbit_eV": 0.0, "states_at_fermi_level_with_spin_orbit_per_eV_per_atom": 0.34, "dimensions_of_bonding": 3, "is_polar": true, "nearest_neighbours_Å": {"Pd–Sn": 2.67, "Ba–Sn": 3.63}, "neighbours": {"Ba": "12 Sn (4 at 3.63, 4 at 3.73 and 4 at 3.74 Å) and 5 Pd (4 at 3.87 and 1 at 3.93 Å)", "Pd": "5 Sn (1 at 2.67 and 4 at 2.71 Å) and 5 Ba (4 at 3.87 and 1 at 3.93 Å)", "Sn1": "1 Pd at 2.67 Å, 4 Sn at 3.07 Å and 4 Ba at 3.63 Å", "Sn2": "2 Pd at 2.71 Å (131° apart), 6 Sn (2 at 3.07 and 4 at 3.49 Å) and 4 Ba (2 at 3.73 and 2 at 3.74 Å)"}, "lowest_mixture_of_other_formulas": [{"formula": "BaSn2", "space_group": "P-3m1", "share_of_atoms": 0.6, "formation_energy_eV_per_atom": -0.696, "structure_is_from": "the Materials Project"}, {"formula": "PdSn", "space_group": "Pnma", "share_of_atoms": 0.4, "formation_energy_eV_per_atom": -0.503, "structure_is_from": "the Materials Project"}], "energy_above_that_mixture_meV_per_atom": -55}, "notes_on_the_results": {"notes": ["The formation energy is relative to bcc Ba, fcc Pd (ferromagnetic in r²SCAN, unlike the real metal; the moments lower it by about 10 meV per atom) and grey Sn.", "The relaxed crystal is itself among the listed phases, one from the Materials Project, and the Materials Project or the COD lists a sample in its space group.", "No moments survive from a start with parallel spins."]}, "run_times": {"relaxation_and_ground_state": ["r²SCAN single point, 4 runs (5 atoms): from 9 s (245 k-points, light settings) to 27 s (245 k-points, spin-polarised, light settings) on 4 vCPUs, summing to 62 s.", "r²SCAN relaxation, 2 runs (5 atoms, 5 steps): 32 s (288 k-points) and 55 s (600 k-points) on 4 vCPUs (AMD EPYC).", "r²SCAN single point with band energies (5 atoms, 400 k-points, bands at 153 k-points): 31 s on 4 vCPUs (AMD EPYC).", "r²SCAN single point with density of states (5 atoms, 147 k-points, 1,176-point k-mesh for the density of states): 16 s on 4 vCPUs (AMD EPYC).", "r²SCAN+SOC single point with density of states (5 atoms, 147 k-points, 1,176-point k-mesh for the density of states): 38 s on 16 vCPUs (Intel Xeon).", "Together these used 23 vCPU-minutes."]}}